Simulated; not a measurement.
{"formula": "Ag2AuSbTe4", "space_group": "P2/m", "property": "Mössbauer parameters", "of": {"nucleus": "121Sb"}, "method": {"name": "r²SCAN+rVV10", "program": "dft", "known_error": "In our tests its isomer shifts missed 16 measured ones by 0.5 mm/s on average, and its quadrupole couplings missed 83 measured ones of various elements, three of them Sb's, by 10% in the median."}, "notes": ["The parameters are for atoms at rest. Velocities are for the γ ray of 37.13 keV. The coupling is eQVzz, for the ground level's tabulated quadrupole moment Q of −543 mb (Stone, IAEA, INDC(NDS)-0833, 2021).", "The isomer shift is against InSb, from the density at the nucleus by a straight line that is fitted to the measured shifts of 16 sites. In our tests that line put InSb itself at +0.47 mm/s, and not at zero. How well it ranks similar crystals hasn't been tested.", "Spin–orbit coupling is left out, which can move the gradients at and beside Au, Sb and Te. In our tests it moved some heavy elements' by next to nothing, and Bi's in Bi₂Se₃ by over half."], "values": {"sites": {"Sb": {"isomer_shift_mm_per_s": -5.31, "quadrupole_coupling_mm_per_s": -0.61, "Vzz_1e21_V_per_m2": 1.4, "asymmetry": 0.39, "Vzz_axis": "at 52° to its shortest bond (to Te)"}}}, "structure": {"cell": {"a": 7.257, "b": 4.191, "c": 7.364, "beta": 109.98}, "sites": [["Ag", "1a", 0, 0, 0], ["Ag", "1e", 0.5, 0.5, 0], ["Au", "1f", 0, 0.5, 0.5], ["Sb", "1g", 0.5, 0, 0.5], ["Te", "2m", 0.2732, 0, 0.7803], ["Te", "2n", 0.2114, 0.5, 0.2668]], "relaxed_in": "r²SCAN+rVV10", "starting_structure": "a calculated one from the Alexandria database"}, "ground_state": {"method": "r²SCAN+rVV10", "program": "dft", "energy_above_hull_meV_per_atom": 37, "magnetic_order": "none"}, "notes_on_the_results": {"notes": ["By Löwdin's projections, Sb's valence shell holds 1.90 s and 2.78 p electrons, of which the p orbital along the axis of Vzz holds 0.92 electrons, and the two across it 0.93 each on average. These counts move charge from anions to cations, so they compare only between sites with like neighbours, and to about 0.03 electron. In our tests an imbalance of under 0.2 electron followed the gradient poorly. In a few test crystals an s electron was worth about −19 mm/s of shift, and a p electron +1."]}, "run_times": {"this_property": ["r²SCAN+rVV10 single point with electric field gradients, 2 runs (8 atoms): 22 s (960 k-points) and 35 s (1,936 k-points) on 16 vCPUs (AMD EPYC).", "r²SCAN+rVV10 single point (8 atoms, 420 k-points): 18 s on 16 vCPUs (AMD EPYC).", "Together these used 20 vCPU-minutes."]}}